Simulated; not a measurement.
{"formula": "Tl2ErF5", "space_group": "Immm", "property": "effective masses", "method": {"name": "r²SCAN without spin–orbit coupling or phonons, as the bare bands' conductivity masses, averaged over each edge's carriers at 300 K", "program": "Our DFT code and BoltzTraP2 26.3.1", "known_error": "We have no test with 4f electrons in the core, and in our tests against HSE06 with spin–orbit coupling, r²SCAN's mean masses were 8% off for the electrons of 12 semiconductors and 13% off for the holes of nine, which were mostly too light."}, "notes": ["A carrier's mass is the harmonic mean over directions.", "The distance to the next band is the least at one k-point, among the states within 0.1 eV of the edge.", "Spin–orbit coupling on its heavy atoms can change the masses markedly.", "Real 4f levels, which are left out, can lie within the gap, and then take the place of a band edge.", "Coordinates of k are in the reciprocal axes of the conventional cell.", "The remaining notes are on the crystal's structure and ground state.", "Er is calculated as trivalent, with its 4f electrons held in the core, so their moment and levels are left out. Its PAW file is pslibrary's, regenerated with an added f projector that was set by agreement with VASP.", "The gap in r²SCAN is usually too narrow, but the 4f levels that are left out, above all Pr's and Tb's, can really lie inside a wide gap, and make the real one narrower still.", "With spin–orbit coupling a gap in r²SCAN is usually too narrow, so it needn't be nearer the real one than the gap without.", "The ground state's values with spin–orbit coupling are our DFT code's without it, plus the changes that VASP finds in r²SCAN, since our DFT code can't add it with our PAW files that hold 4f electrons in the core."], "caution": "The crystal's structure or ground state is in some doubt; see the notes after the results.", "values": {"electron_mass_mₑ": 0.64, "electron_masses_by_direction_mₑ": {"along c": 0.46, "along b": 0.73, "along a": 0.89}, "electron_density_of_states_mass_mₑ": 1.0, "effective_density_of_conduction_states_at_300_K_per_cm3": 2.7e+19, "conduction_bottom_at": "near k = (0, 0.33, 1)", "distance_to_the_next_conduction_band_eV": 1.34, "hole_mass_mₑ": 2.1, "hole_masses_by_direction_mₑ": {"along c": 1.1, "along a": 2.5, "along b": 5.8}, "hole_density_of_states_mass_mₑ": 6.0, "effective_density_of_valence_states_at_300_K_per_cm3": 3.7e+20, "valence_top_at": "near k = (0.32, 0.03, 0)", "distance_to_the_next_valence_band_eV": 0.51}, "structure": {"cell": {"a": 4.339, "b": 6.437, "c": 11.445}, "sites": [["Tl", "4i", 0, 0, 0.3352], ["Er", "2a", 0, 0, 0], ["F", "2b", 0, 0.5, 0.5], ["F", "8l", 0, 0.2258, 0.1372]], "relaxed_in": "r²SCAN", "starting_structure": "a calculated one from the Alexandria database"}, "ground_state": {"method": "r²SCAN", "program": "our DFT code", "energy_above_hull_meV_per_atom": 48, "magnetic_order_without_4f_moments": "none"}, "notes_on_the_results": {"notes": ["The remaining notes are on the crystal's structure and ground state.", "The crystal's relaxation began in space group C2/c with 16 atoms in the primitive cell, and ended within 0.03 Å of the higher symmetry of space group Immm.", "The ground state's band edges weren't searched for again with spin–orbit coupling, so its gap with that may be too wide."]}, "run_times": {"this_property": ["Our DFT code, r²SCAN single point with band energies, 2 runs (8 atoms, 72 k-points): 5 s (bands at 2 k-points) and 10 s (bands at 65 k-points) on 4 vCPUs (AMD EPYC).", "Our DFT code, r²SCAN single point with band energies, 4 runs (8 atoms, 72 k-points): from 4 s (bands at 252 k-points) to 7 s (bands at 320 k-points) on 16 vCPUs (AMD EPYC), summing to 21 s.", "BoltzTraP2, band interpolation and Boltzmann transport (8 atoms, 2 bands, 555 irreducible k-points): 4 s on 4 vCPUs (AMD EPYC).", "Together these used 6.9 vCPU-minutes."]}}